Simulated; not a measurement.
{"formula": "CuAuZnAl", "space_group": "F-43m", "property": "orbital make-up of the electronic states", "method": {"name": "r²SCAN, with Löwdin's projections of the states", "program": "our DFT code", "known_error": "In our tests on 61 crystals, our DFT code and VASP agreed within 0.05 eV on a centre and 1 point on a share nine times in ten, but another choice of orbitals often changes a share by 10 to 60% of itself, and typically moves a centre by 0.1 eV, or by 0.3 for an early metal's d and 0.7 for a metal's p."}, "notes": ["Our DFT code projects the states on free atoms' orbitals, made orthogonal by Löwdin's method, and our own script averages over energy, so counts and shares are approximate.", "A shell's centre is the mean energy of the middle 80% of its filled states, over all its element's atoms, and its marks are the means around their 10% and 90% points. Its count includes its share of the bonds, so a formally empty shell has one too.", "In our tests against measurement (in arXiv:1505.05245 and arXiv:2007.11150), r²SCAN put the d states of Zn and Cd 1.6 to 3.2 eV too high.", "Energies are from the Fermi level, and states are counted down to −12 eV, or −17 for Zn 3d and Al 3p. A shell may have gaps between its marks, so its centre is a mean and needn't be a level. Weight in a distant band can pull a mark far out, and the centre too.", "Densities of states are of both spins, and are converged to about 5%, except beside narrow peaks and in dips. Those at the Fermi level are averaged over about 0.1 eV, so beside a steep edge they take in its tail.", "These states are calculated without spin–orbit coupling, which would split Au 5d."], "caution": "Some of these results are doubtful; see the notes after them.", "values": {"filled_shells": {"Cu 3d": {"electrons_per_atom": 9.8, "centre_eV": -3.75, "lower_mark_eV": -4.8, "upper_mark_eV": -2.9}, "Au 5d": {"electrons_per_atom": 9.6, "centre_eV": -6.2, "lower_mark_eV": -7.9, "upper_mark_eV": -4.3}, "Zn 3d": {"electrons_per_atom": 10.0, "centre_eV": -8.23, "lower_mark_eV": -8.6, "upper_mark_eV": -7.0}, "Al 3p": {"electrons_per_atom": 3.0, "centre_eV": -4.46, "lower_mark_eV": -8.7, "upper_mark_eV": -0.9}}, "states_at_the_fermi_level_per_eV_per_atom": 0.18, "mean_states_per_eV_per_atom_in_ranges_from_the_fermi_level": {"−1.5 to 0 eV": 0.23, "−0.3 to 0 eV": 0.19, "0 to 0.3 eV": 0.17, "0 to 1.5 eV": 0.22}, "shares_at_the_fermi_level_percent": {"Al 3p": 38, "Cu 3d": 7, "Au 5d": 7, "Zn 3d": 1, "the rest": 47}, "states_at_the_fermi_level_per_eV_per_atom_of_its_element": {"Cu 3d": 0.049, "Au 5d": 0.046, "Zn 3d": 0.006, "Al 3p": 0.27}}, "structure": {"cell": {"a": 6.116}, "sites": [["Cu", "4a", 0, 0, 0], ["Au", "4b", 0.5, 0.5, 0.5], ["Zn", "4c", 0.25, 0.25, 0.25], ["Al", "4d", 0.75, 0.75, 0.75]], "relaxed_in": "r²SCAN", "starting_structure": "a calculated one from the Open Quantum Materials Database"}, "ground_state": {"method": "r²SCAN", "program": "our DFT code", "energy_above_hull_meV_per_atom": 73, "magnetic_order": "none"}, "notes_on_the_results": {"notes": ["Within 1.5 eV of the Fermi level the density of states, per eV and atom and averaged over about 0.1 eV, is highest (0.32) at the upper end of that range. Within 1.5 eV of the Fermi level it is lowest (0.17) at +0.30 eV.", "The rest of the states lies in shells that aren't named, such as most elements' outer s, or in no orbital, as between the atoms. At the Fermi level it is so large that the named shells are a poor description. Most metals' empty p shells aren't projected on, so their neighbours' counts and shares take in part of that weight."]}, "run_times": {"this_property": ["Our DFT code, r²SCAN single point with density of states (4 atoms, 10×10×10 k-mesh, 19×19×19 k-mesh for the density of states): 17 s on 4 vCPUs (AMD EPYC)."]}}